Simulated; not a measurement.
{"formula": "Ag2GeSeS2", "space_group": "Cmc2_1", "property": "band gap under pressure", "method": {"name": "r²SCAN, from cells of slightly less and more volume with the shape and atoms relaxed, at 0 K", "program": "dft", "known_error": "In our tests of r²SCAN on nine mostly stiff crystals without moments, the gap's dE/d ln V was on average 1.0 eV from the measured one and its dE/dP 7 meV per GPa, though a soft crystal's error per GPa can be many times that."}, "notes": ["The remaining notes are on the crystal's structure and ground state.", "r²SCAN puts Cu's and Ag's filled d levels too high, so such a compound's gap is typically 0.6 to 1.1 eV too narrow, and can close."], "structure": {"cell": {"a": 11.934, "b": 7.116, "c": 6.653}, "sites": [["Ag", "8b", 0.1677, 0.1425, 0], ["Ge", "4a", 0, 0.3343, 0.4588], ["Se", "4a", 0, 0.3472, 0.8301], ["S", "8b", 0.1555, 0.1912, 0.3757]], "relaxed_in": "r²SCAN", "starting_structure": "a calculated one, made by putting other elements into a structure from the Materials Project or the Crystallography Open Database and relaxing it with the learned potential PET-OMat"}, "values": {"gap_slope_with_pressure_meV_per_GPa": 33.2, "gap_slope_with_log_volume_eV": -1.81, "least_direct_gap_slope_with_log_volume_eV": -1.75, "hydrostatic_bulk_modulus_GPa": 54.4}, "ground_state": {"method": "r²SCAN", "program": "dft", "energy_above_hull_meV_per_atom": 8, "band_gap_eV": 0.8, "magnetic_order": "none"}, "notes_on_the_results": {"notes": ["With 2% less and more volume (steps of 0.02 in ln V), and the shape and atoms relaxed, the pressure changes by +1.14 and −1.04 GPa, which is a bulk modulus of 54.4 GPa. Each 1% of volume changes a by 0.43%, b by 0.28% and c by 0.29%.", "The r²SCAN gap changes by +38 meV when squeezed and by −35 meV when stretched, so dE/d ln V is −1.81 eV and dE/dP is 33.2 meV per GPa.", "The least direct gap changes by +36 meV when squeezed and by −34 meV when stretched, so its dE/d ln V is −1.75 eV and its dE/dP is 32.2 meV per GPa."]}, "run_times": {"this_property": ["r²SCAN relaxation in a fixed cell, 6 runs (12 atoms, 160 k-points): from 22 s (2 steps) to 93 s (6 steps) on 16 vCPUs, summing to 5.2 min.", "r²SCAN single point with band energies, 3 runs (12 atoms, 96 k-points, bands at 40 k-points): 22 to 25 s each on 4 vCPUs (AMD EPYC), summing to 70 s.", "Together these used 87 vCPU-minutes."]}}